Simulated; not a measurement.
{"formula": "Sr2AcUS6", "space_group": "P2_1/c", "property": "orbital make-up of the electronic states", "method": {"name": "r²SCAN+rVV10, with Löwdin's projections of the states", "program": "our DFT code", "known_error": "In our tests on 61 crystals, our DFT code and VASP agreed within 0.05 eV on a centre and 1 point on a share nine times in ten, but another choice of orbitals often changes a share by 10 to 60% of itself, and typically moves a centre by 0.1 eV, or by 0.3 for an early metal's d and 0.7 for a metal's p."}, "notes": ["Our DFT code projects the states on free atoms' orbitals, made orthogonal by Löwdin's method, and our own script averages over energy, so counts and shares are approximate.", "A shell's centre is the mean energy of the middle 80% of its filled states, over all its element's atoms, and its marks are the means around their 10% and 90% points. Its count includes its share of the bonds, so a formally empty shell has one too.", "In reality the 5f states of U are much changed by spin–orbit coupling and by correlation, which are left out, so their figures are only a rough guide.", "The shares of the highest filled and the lowest empty state are means over any states that are degenerate with them. Those within 0.3 eV can differ, since a flatter band nearby can outweigh that state.", "The rest of the states lies in shells that aren't named, such as most elements' outer s, or in no orbital, as between the atoms. Most metals' empty p shells aren't projected on, so their neighbours' counts and shares take in part of that weight.", "The empty d shell of Sr is projected on for the shares, and not for the counts.", "The d shells of Sr, Ac and U are wide enough to take in part of the neighbours' states, so their weight in the filled states can be too high.", "The f shell of Ac is empty in the free atom, so its count is mixed in from other states, and its weight in the filled states depends much on the projection.", "The remaining notes are on the crystal's structure and ground state.", "A partly filled 5f shell has several states in r²SCAN, and a calculation can end in one that is up to 0.1 eV per atom above the lowest, with another gap and another ranking of the magnetic orders.", "The ground state's moments on uranium are the spins alone, without the orbital moments that spin–orbit coupling brings. The real moments on uranium, and their order, may be quite different, or they may vanish.", "r²SCAN puts the filled 5f levels of uranium too high and the empty ones too low, so the real gap may be much wider than r²SCAN's.", "With spin–orbit coupling a gap in r²SCAN+rVV10 is usually too narrow, so it needn't be nearer the real one than the gap without.", "r²SCAN+rVV10 can choose the wrong magnetic order, or give one to a crystal that really has none."], "caution": "The crystal's structure or ground state is in some doubt; see the notes after the results.", "values": {"filled_shells": {"Ac 6d": {"electrons_per_atom": 1.9, "centre_eV": null, "lower_mark_eV": null, "upper_mark_eV": -1.2}, "Ac 5f": {"electrons_per_atom": 0.5, "centre_eV": -2.59, "lower_mark_eV": -10.9, "upper_mark_eV": -0.8}, "U 6d": {"electrons_per_atom": 2.7, "centre_eV": null, "lower_mark_eV": null, "upper_mark_eV": -1.9}, "U 5f": {"electrons_per_atom": 2.8, "centre_eV": -0.9, "lower_mark_eV": -2.0, "upper_mark_eV": 0.0}, "S 3p": {"electrons_per_atom": 4.8, "centre_eV": -1.82, "lower_mark_eV": -3.1, "upper_mark_eV": -0.8}}, "shares_within_0.3_eV_of_the_valence_band_top_percent": {"U 5f": 99, "S 3p": 1}, "shares_within_0.3_eV_of_the_conduction_band_bottom_percent": {"U 5f": 69, "S 3p": 19, "Ac 6d": 4, "Sr 4d": 3, "Ac 5f": 1, "the rest": 4}, "shares_of_the_highest_filled_state_percent": {"U 5f": 99, "S 3p": 1}, "shares_of_the_lowest_empty_state_percent": {"U 5f": 72, "S 3p": 14, "Ac 6d": 6, "Sr 4d": 4, "Ac 5f": 1, "the rest": 4}}, "structure": {"cell": {"a": 7.041, "b": 7.617, "c": 12.447, "beta": 123.85}, "sites": [["Sr", "4e", 0.2801, 0.0831, 0.7502], ["Ac", "2a", 0, 0, 0], ["U", "2d", 0.5, 0, 0.5], ["S", "4e", 0.132, 0.0545, 0.2674], ["S", "4e", 0.2678, 0.6773, 0.067], ["S", "4e", 0.4082, 0.2067, 0.0752]], "relaxed_in": "r²SCAN+rVV10", "starting_structure": "a calculated one from the Alexandria database"}, "ground_state": {"method": "r²SCAN+rVV10", "program": "our DFT code", "energy_above_hull_meV_per_atom": 59, "magnetic_order": "antiferromagnetic"}, "notes_on_the_results": {"notes": ["Part of Ac 6d lies far down, among the s bands, which pull its lower mark down to −11.6 eV, and can pull its centre too, which comes out at −3.91 eV, so neither is given as a value.", "Part of U 6d lies far down, among the s bands, which pull its lower mark down to −11.7 eV, and can pull its centre too, which comes out at −4.35 eV, so neither is given as a value.", "Energies are from the valence-band top, and states are counted down to −12 eV, or −17 for Ac 6d, U 6d and S 3p. A shell may have gaps between its marks, so its centre is a mean and needn't be a level. Weight in a distant band can pull a mark far out, and the centre too.", "The remaining notes are on the crystal's structure and ground state.", "The spins lie 7.0 Å or more apart and hardly couple, so they would be paramagnetic at all but the lowest temperatures.", "The ground state's band edges weren't searched for again with spin–orbit coupling, so its gap with that may be too wide."]}, "run_times": {"this_property": ["Our DFT code, r²SCAN+rVV10 single point with density of states, 2 runs (40 atoms, 36 k-points, 200-point k-mesh for the density of states, spin-polarised): 6.6 to 9.2 min each on 16 vCPUs (Intel Xeon).", "Of these, the runs added for the analysis of the shells (methods run: r²SCAN+rVV10) used 2.4 vCPU-hours.", "Of these, the runs added for the analysis of the band edges (methods run: r²SCAN+rVV10) used 1.8 vCPU-hours.", "A calculation may also rest on runs that weren't added for it."]}}